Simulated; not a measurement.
{"formula": "MgGaAlS4", "space_group": "Imma", "property": "dielectric response", "method": {"name": "r²SCAN perturbation theory, at 0 K", "program": "dft", "known_error": "In our tests against measurements, in r²SCAN, electronic permittivities of main-group and closed-shell compounds were typically 4% too high (65 crystals), and static ones under 20 were 4% off (85, mostly measured at room temperature)."}, "notes": ["In our tests on crystals that have gaps under 1.5 eV and no Pb or Bi, the electronic permittivity was up to 40% off.", "The indices and the reflectance, at normal incidence, hold well below the gap and above the vibrations, and the polarisability is by Clausius and Mossotti's relation. A single permittivity is a mean over directions, and the single index and the reflectance follow from the mean electronic permittivity. The principal indices are listed lowest first, and the birefringence is their spread.", "Tensors have x along a and y in the plane of a and b, and a Born tensor is that of the atom at its site's listed position, with a row for each direction of the field. An element's sites are numbered in the structure's order.", "The listed frequencies are harmonic, at Γ and transverse, with each degenerate set given once. Stability away from Γ wasn't calculated.", "The remaining notes are on the crystal's structure and ground state.", "The gap in r²SCAN is typically 20 to 30% too narrow, by our tests."], "caution": "Some of these results are doubtful; see the notes after them.", "structure": {"cell": {"a": 7.135, "b": 7.245, "c": 10.152}, "sites": [["Mg", "4c", 0.25, 0.25, 0.25], ["Ga", "4e", 0, 0.25, 0.6367], ["Al", "4a", 0, 0, 0], ["S", "8h", 0, 0.0083, 0.2361], ["S", "8i", 0.2338, 0.25, 0.0003]], "relaxed_in": "r²SCAN", "starting_structure": "a calculated one from the Alexandria database"}, "values": {"static_permittivity": 12.0, "electronic_permittivity": 5.97, "ionic_permittivity": 6.03, "refractive_index": 2.44, "principal_refractive_indices": [2.422, 2.442, 2.466], "birefringence": 0.044, "reflectance_below_the_gap": 0.176, "electronic_polarisability_Å3_per_formula_unit": 19.5, "static_permittivity_tensor": [[13.4, 0, 0], [0, 11.3, 0], [0, 0, 11.3]], "electronic_permittivity_tensor": [[6.08, 0, 0], [0, 5.87, 0], [0, 0, 5.96]], "born_charges_e": [{"site": "Mg", "mean": 2.24, "tensor": [[2.08, 0, 0.12], [0, 2.43, 0], [0.17, 0, 2.21]]}, {"site": "Ga", "mean": 3.03, "tensor": [[3.31, 0, 0], [0, 2.72, 0], [0, 0, 3.05]]}, {"site": "Al", "mean": 3.29, "tensor": [[3.13, 0, 0], [0, 3.45, -0.4], [0, -0.39, 3.31]]}, {"site": "S1", "mean": -2.07, "tensor": [[-1.4, 0, 0], [0, -2.42, 0.68], [0, 0.71, -2.4]]}, {"site": "S2", "mean": -2.21, "tensor": [[-2.86, 0, 0.78], [0, -1.88, 0], [0.71, 0, -1.89]]}], "infrared_active_frequencies_cm-1": [111, 126, 130, 130, 138, 179, 262, 284, 298, 299, 308, 323, 329, 336, 351, 356, 371, 384, 390, 421], "permittivity_that_each_adds": [0.6, 0.25, 0.02, 0.07, 0.02, 0.01, 0.94, 0.93, 0.0, 0.09, 0.02, 0.71, 0.83, 0.37, 0.3, 0.71, 0.07, 0.0, 0.06, 0.05], "other_optical_frequencies_cm-1": [127, 134, 138, 139, 169, 196, 201, 202, 202, 205, 253, 273, 282, 299, 310, 327, 338, 352, 390], "highest_polar_longitudinal_frequency_cm-1": 455}, "ground_state": {"method": "r²SCAN", "program": "dft", "energy_above_hull_meV_per_atom": 42, "magnetic_order": "none"}, "notes_on_the_results": {"notes": ["The k-mesh may be coarse for the vibrations. It wasn't refined further, since a small error in their forces would change the static permittivity by under 4%.", "The least direct gap is only 1.33 eV in r²SCAN, whose gaps are usually too narrow, so the electronic permittivity and the figures that grow with it may be too large. In our tests r²SCAN's ε∞ was 7% above measurement in GaAs, but 29% in Cu₂O, whose band edge has d states.", "Of the 6.03 that the ions add to the mean permittivity, 0.94 comes from the vibration at 262 cm⁻¹ (kinetic energy 63% S, 23% Ga and 14% Mg), 0.93 from that at 284 cm⁻¹ (51% Al and 46% S) and 0.83 from that at 329 cm⁻¹ (48% Mg, 26% S and 25% Al). The lowest vibration that adds 0.1 or more is at 111 cm⁻¹ (41% S, 37% Ga and 20% Mg), and adds 0.60. The polar vibrations' mean frequency, weighted by what each adds and taken over inverse squares, is 220 cm⁻¹.", "The lowest optical vibration's kinetic energy is 41% S, 37% Ga and 20% Mg, and the highest one's 41% S, 35% Mg and 24% Al.", "The structure's symmetry forbids piezoelectricity."]}, "run_times": {"this_property": ["r²SCAN DFPT Γ-point phonons, permittivity and Born charges with their ground state (14 atoms, 108 k-points, 432-point k-mesh for the density and further k-points of its own for the field's response): 1.9 min on 16 vCPUs (Intel Xeon)."]}}